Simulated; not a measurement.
{"material": "amorphous Sb₃₄As₂₀Se₄₆", "nominal_atomic_percent": {"As": 20.0, "Sb": 34.0, "Se": 46.0}, "how_its_cells_were_made": "A learned potential (a NEP) cooled 6 melts of about 100 atoms (starting temperature 1200 K) at 0.7 K/ps, under 0.3 GPa, and another, PET-MAD, annealed them. VASP, in r²SCAN+rVV10 without spin, then relaxed each glass's atoms and volume at 0 K. The melts were cooled under a load, which was chosen to bring six trial glasses near their measured densities. So fast a quench leaves more disorder than a real glass has, and the composition may really crystallise or unmix.", "cell": "Number 2 of 6. One cell's values scatter about the glass's.", "atoms_in_the_cell": {"As": 20, "Sb": 34, "Se": 46}, "structure": {"method": "A learned potential's quench, last relaxed in r²SCAN+rVV10 by our DFT code.", "cubic_cell_side_angstrom": 14.344, "positions_angstrom": {"As": [[7.58, 12.35, 11.87], [3.0, 7.46, 3.77], [4.5, 13.59, 1.33], [5.54, 7.24, 3.84], [1.05, 6.62, 9.41], [5.98, 0.76, 14.26], [11.33, 1.12, 14.04], [3.9, 1.05, 2.95], [2.35, 4.54, 9.91], [0.12, 5.55, 2.13], [7.05, 11.3, 14.09], [12.23, 9.6, 12.18], [8.55, 10.27, 10.96], [9.21, 6.94, 1.69], [1.34, 7.77, 7.24], [12.87, 7.21, 11.89], [6.91, 9.39, 9.34], [2.2, 8.59, 10.42], [13.67, 9.1, 8.05], [0.27, 10.12, 10.07]], "Sb": [[2.12, 2.41, 7.0], [7.04, 1.94, 5.63], [1.72, 6.83, 13.21], [9.27, 12.81, 8.67], [0.77, 0.65, 14.33], [7.24, 3.46, 2.11], [11.44, 12.29, 5.73], [9.69, 11.63, 0.24], [5.19, 7.29, 10.39], [0.28, 4.27, 13.04], [9.98, 1.88, 11.74], [13.27, 13.48, 7.67], [6.31, 3.26, 11.12], [10.5, 6.01, 12.59], [0.66, 2.15, 10.46], [12.54, 6.86, 9.21], [8.98, 4.97, 9.01], [11.86, 9.56, 2.83], [10.57, 2.14, 6.6], [10.93, 7.95, 5.08], [7.56, 8.84, 13.08], [8.41, 8.32, 7.37], [9.6, 14.34, 3.44], [13.38, 1.5, 5.99], [5.49, 13.1, 10.29], [13.61, 4.7, 4.51], [2.72, 4.99, 2.7], [0.17, 10.47, 13.47], [5.7, 10.79, 4.02], [2.12, 11.72, 8.88], [0.59, 13.1, 3.39], [3.28, 8.93, 1.54], [12.02, 13.18, 12.72], [4.17, 13.58, 4.99]], "Se": [[3.62, 5.26, 11.78], [5.21, 2.97, 0.52], [5.05, 8.88, 12.44], [10.8, 4.68, 6.98], [5.69, 8.8, 5.75], [3.72, 6.28, 0.42], [3.4, 11.72, 11.1], [8.19, 3.18, 12.99], [1.68, 4.73, 5.42], [5.87, 3.91, 4.29], [4.88, 0.8, 12.15], [10.7, 9.16, 13.99], [6.18, 8.93, 2.16], [3.19, 10.85, 3.57], [0.03, 13.86, 11.85], [13.47, 7.23, 5.08], [10.89, 5.45, 0.77], [10.69, 10.8, 7.82], [3.16, 9.22, 8.15], [9.99, 7.71, 9.48], [13.65, 3.6, 0.98], [0.47, 8.58, 0.9], [7.18, 6.01, 7.43], [1.57, 1.25, 2.74], [2.25, 2.53, 13.22], [9.63, 10.96, 2.77], [1.67, 13.37, 5.77], [14.2, 3.34, 8.16], [11.41, 14.33, 9.28], [2.39, 0.76, 9.28], [3.86, 4.11, 8.18], [11.59, 3.92, 11.36], [4.91, 0.95, 6.83], [2.58, 13.1, 0.06], [10.05, 2.49, 4.02], [13.35, 10.74, 4.72], [9.29, 0.38, 0.77], [12.76, 0.14, 3.69], [9.5, 6.12, 3.94], [7.11, 5.89, 1.12], [6.14, 11.31, 8.23], [6.95, 0.34, 3.51], [8.6, 13.65, 6.36], [7.19, 5.99, 11.31], [7.72, 2.44, 9.1], [13.09, 12.12, 0.59]]}}, "density": {"method": "The volume that VASP's r²SCAN+rVV10 gave after the learned potential's quench.", "known_error": "It was about 4% under the measured density in 32 chalcogenide glasses and films.", "g_per_cm3": 5.22}, "thermal_conductivity": {"method": "Calculated by the harmonic theory of Allen and Feldman, in r²SCAN+rVV10 without spin, by our plane-wave PAW DFT code. That relaxed the cell's atoms again at its volume, to 0.003 eV/Å, and found its force constants by perturbation theory, at 300 eV and Γ. They were interpolated to 4×4×4 wavevectors, with the long-ranged forces of the Born charges. A mode's diffusivity sums its couplings to the others by the heat flux, and we gave that sum's delta function a Gaussian's standard deviation of 0.35 meV, which is four spacings of the lower half of the modes. The modes have Bose–Einstein statistics, and the structure is frozen at every temperature. Anharmonicity, the long free paths of sound waves, any electrons' heat and a film's interfaces are left out.", "known_error": "It usually reads low, and it failed its check on changes. For about 35 chalcogenide glasses and films at room temperature, it gave a median of about 0.75 of the measured value, and 0.6 to 1.15 for eight in ten. Most bulk selenides read about 0.7, as did Ge₂Sb₂Te₅, the best-measured film, while one laboratory's films and two Te-rich glasses mostly read high. It followed the changes among bulk Ge–Ga–Se glasses, but among like tellurides it did worse than assuming none. Other temperatures are unchecked, and many such glasses soften or crystallise below 600 K.", "at_300_k_w_per_m_k": 0.162, "along_x_y_and_z_at_300_k_w_per_m_k": [0.162, 0.164, 0.161], "by_temperature_w_per_m_k": {"100 K": 0.146, "150 K": 0.156, "200 K": 0.159, "250 K": 0.161, "300 K": 0.162, "400 K": 0.163, "500 K": 0.164, "600 K": 0.164}}, "dielectric_response": {"method": "Perturbation theory in r²SCAN+rVV10 by our DFT code, on one shifted k-point, with the ions' part from the harmonic modes at Γ. One soft mode can dominate that part in a cell.", "known_error": "These weren't checked against measurements, and defect levels in a quenched cell's gap can inflate them. In 99 chalcogenide cells the electronic constant was a median 6% above that of a method in VASP, and the static one 9%. In this cell, the program warned that the k-points may be too few for this response.", "electronic_dielectric_constant": 12.6, "static_dielectric_constant": 28.6, "mean_born_charges_e": {"As": 0.33, "Sb": 2.86, "Se": -2.25}}, "run_times": ["r²SCAN+rVV10 relaxation, perturbation theory with a field and Allen–Feldman sums in our DFT code (100 atoms): 1,203 s on 16 vCPUs (AMD EPYC)."]}